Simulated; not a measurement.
{"formula": "CsSnSbSe3", "space_group": "P2_1/m", "property": "electric field gradients and quadrupole couplings", "method": {"name": "r²SCAN+rVV10", "program": "dft", "known_error": "In our tests on 74 crystals, 83 quadrupole couplings of various elements lay typically 10% from the measured ones, and within 25% four times in five, though small ones can be far off."}, "notes": ["The gradients are for atoms at rest. Vzz is the tensor's principal value of largest size. A coupling is the size of eQVzz/h, for the isotope's tabulated quadrupole moment Q (Stone, IAEA, INDC(NDS)-0833, 2021). A site's number counts its element's sites in the structure's order.", "Spin–orbit coupling is left out, which can move the gradients at and beside Sn and Sb. In our tests it moved some heavy elements' by next to nothing, and Bi's in Bi₂Se₃ by over half.", "The remaining notes are on the crystal's structure and ground state.", "Without spin–orbit coupling, a narrow gap in r²SCAN+rVV10 of a compound of Sb, Te, Hg or Tl can be too wide as well as too narrow."], "caution": "Some of these results are doubtful; see the notes after them.", "structure": {"cell": {"a": 9.107, "b": 4.143, "c": 11.613, "beta": 112.19}, "sites": [["Cs", "2e", 0.2218, 0.25, 0.2625], ["Sn", "2e", 0.1413, 0.25, 0.5541], ["Sb", "2e", 0.6266, 0.25, 0.1499], ["Se", "2e", 0.1353, 0.25, 0.7824], ["Se", "2e", 0.6143, 0.25, 0.9143], ["Se", "2e", 0.6505, 0.25, 0.4225]], "relaxed_in": "r²SCAN+rVV10", "starting_structure": "a calculated one from the Alexandria database"}, "values": {"sites": {"Cs": {"Vzz_1e21_V_per_m2": -7.27, "asymmetry": 0.9, "isotope": "133Cs", "quadrupole_coupling_size_MHz": 0.603, "highest_NQR_line_MHz": 0.118}, "Sn": {"Vzz_1e21_V_per_m2": -10.9, "asymmetry": 0.07}, "Sb": {"Vzz_1e21_V_per_m2": -4.63, "asymmetry": 0.07, "Vzz_axis": "along c (towards a neighbouring Se)", "isotope": "121Sb", "quadrupole_coupling_size_MHz": 60.8, "highest_NQR_line_MHz": 18.2}, "Se1": {"Vzz_1e21_V_per_m2": 7.12, "asymmetry": 0.24}, "Se2": {"Vzz_1e21_V_per_m2": 8.06, "asymmetry": 0.01}, "Se3": {"Vzz_1e21_V_per_m2": -11.0, "asymmetry": 0.98}}}, "ground_state": {"method": "r²SCAN+rVV10", "program": "dft", "energy_above_hull_meV_per_atom": 42, "magnetic_order": "none"}, "notes_on_the_results": {"notes": ["By Löwdin's projections, Sb's p orbital along the axis of Vzz holds 0.80 electrons, and the two across it 0.79 each on average. These counts move charge from anions to cations, so they compare only between sites with like neighbours, and to about 0.03 electron. In our tests an imbalance of under 0.2 electron followed the gradient poorly.", "Where the asymmetry is near 1, Vzz's sign and axis say little."]}, "run_times": {"this_property": ["r²SCAN+rVV10 single point with electric field gradients (12 atoms, 120 k-points): 18 s on 16 vCPUs (Intel Xeon).", "r²SCAN+rVV10 single point (12 atoms, 120 k-points): 30 s on 16 vCPUs (Intel Xeon).", "Together these used 13 vCPU-minutes."]}}